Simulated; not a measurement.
{"formula": "GaZr2Te4", "space_group": "P2/m", "property": "plasma frequency and Fermi velocity", "method": {"name": "r²SCAN+rVV10", "program": "The DFT code and BoltzTraP2 26.3.1", "known_error": "In our tests on 28 metals, its plasma frequencies missed the measured ones by 13% in the median and were mostly too high, most of all in the magnets Fe and FeSn, at 1.7 and 2.6 times the measured."}, "notes": ["BoltzTraP2 interpolated the bands from 258 irreducible k-points. The sums over the Fermi surface are at 300 K, without spin–orbit coupling. The plasma frequency is Drude's, unscreened. All electrons are taken to have one mean free path λ, which isn't calculated. Correlations that make electrons heavier are left out."], "values": {"plasma_frequency_eV": 2.83, "rms_fermi_velocity_1e5_m_per_s": 4.87, "resistivity_times_mean_free_path_1e-16_ohm_m2": 31.0, "lowest_plasma_frequency_eV": 1.65, "highest_plasma_frequency_eV": 3.33, "resistivity_times_mean_free_path_along_best_axis_1e-16_ohm_m2": 22.3, "resistivity_times_mean_free_path_along_worst_axis_1e-16_ohm_m2": 89.9}, "structure": {"cell": {"a": 6.889, "b": 3.986, "c": 7.849, "beta": 90.59}, "sites": [["Ga", "1a", 0, 0, 0], ["Zr", "1c", 0, 0, 0.5], ["Zr", "1h", 0.5, 0.5, 0.5], ["Te", "2m", 0.3324, 0, 0.2718], ["Te", "2n", 0.1703, 0.5, 0.73]], "relaxed_in": "r²SCAN+rVV10", "starting_structure": "a calculated one from the Alexandria database"}, "ground_state": {"method": "r²SCAN+rVV10", "program": "dft", "energy_above_hull_meV_per_atom": 111, "magnetic_order": "none"}, "notes_on_the_results": {"notes": ["The plasma frequency is 3.33 eV along b, 3.21 normal to the bc plane and 1.65 along c, with a root mean square of 2.83. On their own k-mesh, these sums have 0.40 states per eV and atom at the Fermi level.", "The resistivity times λ is 22.3 × 10⁻¹⁶ Ω m² along b, 24.6 at 2° from the normal to the bc plane and 89.9 at 2° from c, with a harmonic mean of 31.0."]}, "run_times": {"this_property": ["r²SCAN+rVV10 single point with band energies, 3 runs (7 atoms, 210 k-points): from 8 s (bands at 104 k-points) to 16 s (bands at 320 k-points) on 16 vCPUs, summing to 33 s.", "BoltzTraP2, band interpolation and Boltzmann transport, 2 runs (7 atoms, 4 bands): 2 s (104 irreducible k-points) and 2 s (258 irreducible k-points) on 4 vCPUs (AMD EPYC).", "Together these used 9.1 vCPU-minutes."]}}